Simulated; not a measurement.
{"formula": "Na2CdGe2S6", "space_group": "Cc", "property": "relaxed structure and ground state", "method": {"name": "HSEsol", "program": "dft", "in_general": "The crystal is relaxed with density functional theory in a plane-wave PAW code, using HSEsol, a hybrid of PBEsol with a quarter of exact exchange at short range, with spin. DFT starts from a learned potential's guess (PET-MAD or PET-OMat) where that lies near the starting structure, and from the starting structure too where the guess goes far. A few collinear magnetic orders are tried wherever a moment survives, and the relaxation keeps the starting symmetry unless such an order lowers it. All this is at 0 K, for perfectly ordered crystals, without zero-point energy, spin–orbit coupling, a Hubbard U or long-range dispersion forces. Here r²SCAN relaxes each crystal first and searches its magnetic orders. HSEsol then relaxes it again on a coarser k-mesh, and its energy is corrected to the usual mesh by the change that r²SCAN shows between the two. In HSE06, where we tested it, that leaves an error of about 2 meV per atom in an insulator, and up to 20 in a metal. Where both functionals give a crystal no moments and a gap of over 0.15 eV, and r²SCAN shows that the coarser mesh displaces its structure, that is corrected in the same way.", "caveats": ["HSEsol keeps HSE06's screening length, which HSE06's authors chose partly by its agreement with 13 solids' measured band gaps, and this crystal may have been among them."]}, "structure": {"cell": {"a": 7.313, "b": 12.592, "c": 11.527, "beta": 98.85}, "sites": [["Na", "4a", 0, 0.0102, 0], ["Na", "4a", 0.1067, 0.2982, 0.636], ["Cd", "4a", 0.1681, 0.2496, 0.2905], ["Ge", "4a", 0.0406, 0.6379, 0.5128], ["Ge", "4a", 0.3577, 0.0234, 0.7643], ["S", "4a", 0.097, 0.055, 0.2748], ["S", "4a", 0.1124, 0.4324, 0.8471], ["S", "4a", 0.3014, 0.3428, 0.1291], ["S", "4a", 0.3511, 0.1868, 0.817], ["S", "4a", 0.3695, 0.2798, 0.4856], ["S", "4a", 0.3898, -0.0019, 0.5748]], "relaxed_in": "HSEsol", "starting_structure": "a measured one from the Crystallography Open Database", "before_relaxation": {"space_group": "Cc", "cell": {"a": 7.312, "b": 12.672, "c": 11.528, "beta": 98.87}, "sites": [["Na", "4a", 0, 0.0115, 0], ["Na", "4a", 0.1003, 0.3, 0.6318], ["Cd", "4a", 0.1667, 0.2487, 0.2923], ["Ge", "4a", 0.0409, 0.6372, 0.5148], ["Ge", "4a", 0.3569, 0.0246, 0.7662], ["S", "4a", 0.0958, 0.0547, 0.2756], ["S", "4a", 0.1126, 0.4341, 0.8487], ["S", "4a", 0.3017, 0.3436, 0.1314], ["S", "4a", 0.3496, 0.1869, 0.8219], ["S", "4a", 0.3713, 0.2794, 0.4874], ["S", "4a", 0.3872, 0.0006, 0.5772]]}}, "values": {"volume_Å3_per_atom": 23.84, "density_g_per_cm3": 3.14, "formation_energy_eV_per_atom": -0.777, "band_gap_eV": 3.43, "least_direct_gap_eV": 3.43, "magnetic_order": "none"}, "measured": ["Measured at an unlisted temperature: a = 7.312 Å, b = 12.672 Å, c = 11.528 Å and β = 98.87° (Li et al., Dalton Transactions, 2017; COD 7041835). The relaxed volume is 0.6% smaller. In the measured cell, the relaxed fractional coordinates put every atom within 0.08 Å of its measured place."], "notes_on_the_results": {"notes": ["Relaxed Na₂CdGe₂S₆: space group Cc, 22 atoms in the primitive cell, 23.84 Å³ per atom, 3.14 g/cm³", "Neighbours: Na1 has 6 S at 2.81 to 3.25 Å. Na2 has 5 S at 2.79 to 3.00 Å. Cd has 4 S (2 at 2.51 and 2 at 2.52 Å) [CdS₄ tetrahedron, angles 98 to 120°]. Ge1 and Ge2 have 4 S at 2.15 to 2.27 Å [GeS₄ tetrahedron, angles 98 to 115°]. S1 and S3 have 1 Ge at 2.17 Å, 1 Cd at 2.51 to 2.52 Å (Ge–S–Cd 96 to 106°) and 2 Na at 2.84 to 3.19 Å. S2 and S6 have 2 Ge at 2.24 to 2.27 Å (106 to 109° apart) and 2 Na at 2.85 to 3.25 Å. S4 has 1 Ge at 2.15 Å, 1 Cd at 2.51 Å (Ge–S–Cd 102°) and 1 Na at 2.89 Å. S5 has 1 Ge at 2.18 Å, 1 Cd at 2.52 Å and 2 Na at 2.79 and 2.81 Å. The shortest Cd–Ge distance is 3.49 Å, Ge–Ge 3.60 Å, Na–Ge 3.72 Å and Na–Cd 3.95 Å.", "Formation energy: −0.777 eV per atom, from bcc Na (space group Im-3m), hcp Cd (space group P6_3/mmc), Ge (space group Fd-3m) and orthorhombic S₈ (space group Fddd).", "Magnetism: no moments.", "r²SCAN had relaxed the crystal to 24.39 Å³ per atom.", "Band gap (HSEsol): 3.43 eV, direct, at Γ. On this structure r²SCAN's gap is 2.90 eV, and direct."]}, "run_times": {"this_calculation": ["The learned potential PET-MAD, first guess at the structure, which DFT may not use (22 atoms): 12 s on 4 vCPUs (AMD EPYC).", "r²SCAN single point, 3 runs (22 atoms): from 15 s (24 k-points, spin-polarised) to 25 s (75 k-points) on 16 vCPUs, summing to 62 s.", "r²SCAN single point (22 atoms, 12 k-points): 15 s on 4 vCPUs (Intel Xeon).", "r²SCAN relaxation (22 atoms, 24 k-points, 5 steps): 24 s on 16 vCPUs (Intel Xeon).", "HSEsol relaxation (22 atoms, 12 k-points, 5 steps): 8.0 min on 16 vCPUs (AMD EPYC).", "r²SCAN single point with band energies (22 atoms, 24 k-points, bands at 53 k-points): 29 s on 16 vCPUs (Intel Xeon).", "r²SCAN single point with band energies (22 atoms, 24 k-points, bands at 5 k-points): 25 s on 4 vCPUs (Intel Xeon).", "HSEsol single point with band energies (22 atoms, 24 k-points, bands at 1 k-point): 88 s on 32 vCPUs (AMD EPYC).", "Together these used 3.5 vCPU-hours."]}}